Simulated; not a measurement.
{"formula": "Tl2Mg(SO4)2·6H2O", "space_group": "P2_1/c", "property": "spin–orbit splittings at the band edges", "method": {"name": "r²SCAN with spin–orbit coupling", "program": "dft", "known_error": "In our tests on 11 semiconductors with no atom heavier than tellurium, r²SCAN's split-off energies were typically 5% under the measured ones (in Carrier and Wei, arXiv:cond-mat/0403409), while its gaps are usually too narrow, and its spin splittings have had only one test against measurement (Sakano et al., arXiv:1205.3005)."}, "notes": ["The bands, and so the gap, were made self-consistent with spin–orbit coupling, with no atom moved.", "The crystal has an inversion, which with time reversal keeps every level twofold, so no band's spins are split.", "Coordinates of k are in the reciprocal axes of the conventional cell.", "The remaining notes are on the crystal's structure and ground state.", "The gap in r²SCAN is typically 20 to 30% too narrow, by our tests.", "With spin–orbit coupling a gap in r²SCAN is usually too narrow, so it needn't be nearer the real one than the gap without."], "caution": "The crystal's structure or ground state is in some doubt; see the notes after the results.", "values": {"r²SCAN_gap_without_the_coupling_eV": 5.17, "r²SCAN_gap_with_the_coupling_eV": 4.85, "valence_top_at": "near k = (0.33, 0, 0)", "conduction_bottom_at": "zone-boundary point k = (0.5, 0, 0)", "valence_spin_splitting_meV": 0, "valence_spin_splitting_coefficient_α_eV_Å": 0, "conduction_spin_splitting_meV": 0, "conduction_spin_splitting_coefficient_α_eV_Å": 0}, "structure": {"cell": {"a": 6.206, "b": 12.352, "c": 9.184, "beta": 105.94}, "sites": [["Tl", "4e", 0.3475, 0.1498, 0.6313], ["Mg", "2a", 0, 0, 0], ["H", "4e", 0.007, 0.6888, 0.6458], ["H", "4e", 0.0716, 0.5985, 0.7701], ["H", "4e", 0.0906, 0.1249, 0.2469], ["H", "4e", 0.3215, 0.0913, 0.2182], ["H", "4e", 0.3273, 0.6441, 0.5242], ["H", "4e", 0.3426, 0.5596, 0.4018], ["S", "4e", 0.2676, 0.6346, 0.0927], ["O", "4e", 0.021, 0.1129, 0.8336], ["O", "4e", 0.0544, 0.6738, 0.1189], ["O", "4e", 0.1637, 0.1076, 0.1682], ["O", "4e", 0.2219, 0.5695, 0.9525], ["O", "4e", 0.2968, 0.5681, 0.4949], ["O", "4e", 0.389, 0.5652, 0.222], ["O", "4e", 0.4126, 0.7283, 0.0831]], "relaxed_in": "r²SCAN", "starting_structure": "a calculated one from the Materials Project"}, "ground_state": {"method": "r²SCAN", "program": "dft", "energy_above_hull_meV_per_atom": 0, "magnetic_order": "none"}, "notes_on_the_results": {"notes": ["Without the coupling, neither edge is a threefold level that lies clear of the other bands, so no split-off energy is given.", "The remaining notes are on the crystal's structure and ground state.", "The ground state's band edges weren't searched for again with spin–orbit coupling, so its gap with that may be too wide."]}, "run_times": {"this_property": ["r²SCAN+SOC single point with band energies (62 atoms, 12 k-points, with a search for the band edges over many further k-points): 31 s on 16 vCPUs (AMD EPYC)."]}}